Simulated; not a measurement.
{"material": "amorphous Nb₂Ti₂O₉ on GaN", "family": "amorphous insulators on GaN and silicon carbide", "design": {"channel": "GaN", "host": "Ti", "guest": "Nb", "share": 0.5, "nitrogen": 0}, "what": "band alignment of amorphous Nb₂Ti₂O₉ on GaN(0001)", "method": "The line-up is the mean of 10 stacks in r²SCAN, and the insulator's edges are the median of 6 vibrating cells in dielectric-dependent PBE0. All were quenched with the learned potential PET-MAD. The channel's edges are HSE06's, with spin–orbit coupling. The code is our DFT code, but for the channel's lattice and spin–orbit shift and the permittivity, which are VASP's. The interfaces are abrupt, with no interlayer. A stack has a gap if r²SCAN gives it over 0.3 eV at its one k-point. The others are averaged in, and the barriers are unsound if they are the majority. The optical permittivity is from r²SCAN in VASP.", "check_against_measurements": {"summary": "Barriers for holes were compared with 18 photoemission values from three groups, mostly of simple oxides on GaN. A change of insulator within one group's values was 0.63 eV off, against 1.03 eV for predicting no change, but among the metal oxides alone it was hardly better than predicting no change. Barriers for electrons failed the same check (1.6 eV off, no better than no change), and oxynitrides, the interface's own dipole and the other properties are unchecked.", "properties": {"barrier for holes": {"bar": "missed, with an error in a change of 0.63 eV, where 0.5 was allowed and predicting no change gives 1.03", "least_change_taken_as_resolved": "0.65 eV"}}, "failed": {"barrier for electrons": "an error in a change of 1.63 eV, against a bar of 0.50 and 1.60 for predicting no change"}}, "known_limit": "Against 12 measured cases on GaN and SiC, ten of this method's conduction edges were within about 0.8 eV, as often high as low. MgO's was about 3 eV too low, and that of an oxide of Al and Ti 1.5 eV too high. So a change in the barrier for electrons between insulators was no better than predicting none.", "caveats": ["By our own rule, a cell is partly crystallised if its cations' strongest Bragg peak is over half a perfect crystal's. Glassy ones have 0.15 to 0.4 of it, and some lie between.", "The hybrid's gaps of these glasses can miss those of real films by about 2 eV either way. Silica's is 9.9 eV against a measured 8.9 (Afanas'ev and Stesmans, 2000), and MgO's barriers on GaN are 2.3 eV for holes and 0.1 for electrons, against a measured 1.2 and 2.8 (Supardan and colleagues, 2019)."], "against_photoemission": "This very pair wasn't compared. In the check's TiO₂ on GaN, the insulator's conduction edge over the channel's valence edge is 0.53 eV above one group's measured value, and the barrier for holes is 0.34 eV above one group's measured value. This design may miss by another amount.", "percent_of_stacks_with_a_gap": 100.0, "channel_gap_ev": 3.154, "values": {"electron_barrier_ev": 0.596, "hole_barrier_ev": 1.409, "insulator_gap_ev": 5.16, "density_g_cm3": 3.2, "optical_permittivity": 3.854}, "standard_errors_of_sampling": {"electron_barrier_ev": 0.058, "hole_barrier_ev": 0.106, "insulator_gap_ev": 0.117, "density_g_cm3": 0.07, "optical_permittivity": 0.121}, "partly_crystallised_but_counted_with_the_rest": {"stacks": "0 of 10", "cells_of_the_glass": "0 of 6"}, "definitions": "The barrier for holes is the channel's valence edge less the insulator's, and that for electrons is the insulator's conduction edge less the channel's. By our own rule, the glass's valence edge passes over one filled level for every 20 anions, which in oxides usually puts it 0.2 to 0.7 eV under the highest, and with nitrogen can put it further. Its conduction edge passes over up to as many empty levels that are spread over fewer than ten atoms.", "run_times": ["r²SCAN and HSE06 on the channel's crystal in our DFT code (4 atoms): 11 s on 16 vCPUs (Intel Xeon).", "melt, quench and vibrations of the glass with PET-MAD, 6 runs (104 atoms): 1,582 to 1,771 s each on 4 vCPUs (AMD EPYC).", "r²SCAN relaxation of the glass in our DFT code, 6 runs (104 atoms): 267 to 966 s each on 16 vCPUs (AMD EPYC, Intel Xeon).", "levels of the glass in our DFT code, once with HSE06 and twice with dielectric-dependent PBE0, 6 runs (104 atoms): 393 to 732 s each on 16 vCPUs (AMD EPYC, Intel Xeon).", "melt and quench of the insulator on the channel with PET-MAD, 10 runs (281 atoms): 869 to 2,009 s each on 16 vCPUs (AMD EPYC, Intel Xeon).", "r²SCAN relaxation of the stack in our DFT code, 10 runs (371 atoms): 467 to 696 s each on 16 vCPUs (AMD EPYC, Intel Xeon)."]}